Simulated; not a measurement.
{"formula": "MoO3", "space_group": "Pc", "property": "relaxed structure and formation energy", "method": {"name": "r²SCAN", "program": "dft", "known_error": "On oxides and halides in our tests, it missed measured formation enthalpies by 0.07 eV per atom and volumes by 1% on average. Its competing phases and elements may have used any of our builds. Put on one zero, their energies agreed within 0.13 meV per atom in nine of ten, but about one magnetic run in fifty ended in another state."}, "notes": ["The hull is built from a list of measured and predicted phases of these elements, in the same method. Most of those were relaxed by a learned potential and then loosely by DFT, which in a few left the potential's cell as it was.", "In our tests the cohesive energies of 22 transition metals missed by 0.4 eV per atom on average, and a compound carries its elements' errors in proportion.", "A label such as Mo1 counts that element's sites, in the structure's order.", "The formation energy is relative to bcc Mo and O₂ molecules.", "The gap in r²SCAN is typically 20 to 30% too narrow, by our tests."], "values": {"formation_energy_eV_per_atom": -2.054, "energy_above_hull_meV_per_atom": 15, "cohesive_energy_eV_per_atom": 5.59, "band_gap_eV": 2.6, "gap_is_direct": false, "least_direct_gap_eV": 2.69, "density_g_per_cm3": 4.4, "volume_Å3_per_atom": 13.57, "magnetic_order": "none", "dimensions_of_bonding": 3, "is_polar": true, "nearest_neighbours_Å": {"Mo–O": 1.75}, "neighbours": {"Mo1 and Mo2": "6 O (3 at 1.75 to 1.77 and 3 at 2.11 to 2.15 Å) [MoO₆ octahedron, uneven bonds, angles 79 to 102°]", "O1, O2, O4 and O5": "2 Mo (1 at 1.75 and 1 at 2.13 to 2.15 Å) (154 to 176° apart)", "O3 and O6": "2 Mo (1 at 1.76 to 1.77 and 1 at 2.11 to 2.12 Å) (143° apart)"}, "shortest_distances_of_other_pairs_Å": {"Mo–Mo": 3.68}, "lowest_mixture_of_other_formulas": [{"formula": "Mo9O26", "space_group": "P2/c", "share_of_atoms": 0.972, "formation_energy_eV_per_atom": -2.093, "structure_is_from": "the Materials Project"}, {"formula": "O2", "space_group": "C2/m", "share_of_atoms": 0.028, "formation_energy_eV_per_atom": -0.028, "structure_is_from": "the Materials Project"}], "energy_above_that_mixture_meV_per_atom": -18}, "measured": ["Measured on MoO3 (Pnma): band gap 2.9 eV.", "Measured on MoO3 (α): band gap 3.0 eV (approximate, reported values vary from 2.7 to 3.2 eV).", "Measured on MoO3 (orthorhombic, Pnma): cohesive energy 2136 kJ/mol (atomization energy at 0 K).", "Measured on MoO3 (rhombic, Pnma): cohesive energy 5.5367 eV per atom (0 K).", "Measured on MoO3 (rhombic, Pnma): density 4.7 g/cm³.", "Measured on MoO3 (Pnma): density 4.7 g/cm³ (given as relative density).", "Measured on MoO3 (orthorhombic, Pnma): density 4.69 g/cm³.", "Measured on MoO3 (Pnma): formation enthalpy -756.1 kJ/mol (298 K).", "Measured on MoO3 (Pnma): formation enthalpy -180 kcal/mol.", "Measured on MoO3 (Pnma): formation enthalpy -745.3 kJ/mol (298 K, Kubaschewski thermochemical tables).", "Measured on MoO3 (Pnma): optical gap 3.05 eV (direct edge, optical spectra).", "Measured on MoO3 (orthorhombic alpha-MoO3, Pnma): smallest direct gap 3.2 eV (nanostructure, diffuse reflectance spectroscopy).", "Measured on MoO3 (Pnma): volume 12.69 Å³/atom (diffraction).", "Measured on MoO3 (Pnma): volume 12.68 Å³/atom (293 K, diffraction)."], "structure": {"cell": {"a": 5.341, "b": 5.375, "c": 9.215, "beta": 124.83}, "sites": [["Mo", "2a", 0, 0.2418, 0], ["Mo", "2a", 0.4997, 0.2448, 0.4857], ["O", "2a", 0.2611, 0.4668, 0.4858], ["O", "2a", 0.3242, 0.0316, 0.9849], ["O", "2a", 0.3841, 0.2579, 0.264], ["O", "2a", 0.7641, 0.2426, 0.7688], ["O", "2a", 0.8202, 0.4669, 0.0487], ["O", "2a", 0.8862, 0.0355, 0.5488]], "relaxed_in": "r²SCAN", "before_relaxation": {"source": "a calculated one from the Materials Project", "space_group": "P1", "cell": {"a": 5.4, "b": 5.44, "c": 7.797, "alpha": 89.52, "beta": 89.11, "gamma": 87.87}, "sites": [["Mo", "1a", 0, 0, 0], ["Mo", "1a", 0.0109, 0.0055, 0.4899], ["Mo", "1a", 0.4939, 0.5153, 0.5003], ["Mo", "1a", 0.5095, 0.5082, 0.9902], ["O", "1a", 0.0987, 0.0255, 0.2689], ["O", "1a", 0.2607, 0.3014, 0.5474], ["O", "1a", 0.2647, 0.3003, 0.9895], ["O", "1a", 0.3202, 0.8055, 0.5541], ["O", "1a", 0.3223, 0.8007, 0.9964], ["O", "1a", 0.4799, 0.5277, 0.2733], ["O", "1a", 0.5978, 0.5111, 0.7689], ["O", "1a", 0.7675, 0.2489, 0.0528], ["O", "1a", 0.7683, 0.2501, 0.4972], ["O", "1a", 0.8186, 0.7412, 0.0486], ["O", "1a", 0.8209, 0.7456, 0.4884], ["O", "1a", 0.981, 0.012, 0.7733]]}}, "notes_on_the_results": {"notes": ["DFT reaches this structure both by itself and after a learned potential has taken the relaxation's first steps. No distortion of lower symmetry was looked for, except any that an order of spins or orbitals brings, so the crystal may be unstable against one.", "The crystal's relaxation began in space group P1 with 16 atoms in the primitive cell, and ended within 0.03 Å of the higher symmetry of space group Pc.", "Through its 6 O, each Mo shares corners with 6 Mo (Mo–O–Mo 143 to 176°).", "The crystal lies 15 meV per atom above another structure of this formula, one from the Materials Project in space group P2_1/c. That structure has a formation energy of −2.069 eV per atom and 13.4 Å³ per atom, and is listed with 32 atoms in its primitive cell. On its own mesh of k-points, that structure's gap is 2.0 eV in r²SCAN.", "Another structure of this formula, a measured one (COD 9014987) in space group Pnma, lies 13 meV per atom above the crystal.", "No moments survive from a start with parallel spins.", "The band gap is indirect, from Γ to a point near k = (0, 0, 0.33). At their nearest, the two edges' k-points lie 0.28 Å⁻¹ apart. The least direct gap lies at a point near k = (0, 0, 0.33). Here k is in the reciprocal axes of the conventional cell."]}, "run_times": {"relaxation_and_ground_state": ["The learned potential PET-MAD, first guess at the structure, which DFT may not use (16 atoms): 15 s on 4 vCPUs (AMD EPYC).", "r²SCAN single point (16 atoms, 48 k-points, spin-polarised): 12 s on 16 vCPUs (AMD EPYC).", "r²SCAN single point (16 atoms, 36 k-points, spin-polarised): 16 s on 4 vCPUs (AMD EPYC).", "r²SCAN relaxation, 4 runs (16 atoms): from 6 s (24 k-points, 7 steps) to 17 s (192 k-points, 2 steps) on 16 vCPUs (AMD EPYC), summing to 50 s.", "r²SCAN single point with band energies, 2 runs (16 atoms, 48 k-points): 8 s (bands at 91 k-points) and 17 s (bands at 155 k-points) on 16 vCPUs (AMD EPYC).", "Together these used 25 vCPU-minutes."]}}